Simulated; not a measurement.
{"formula": "Zr5Cu4Zn", "space_group": "P4/mmm", "property": "a calculation that gave no result", "of": {"calculation": "magnetocrystalline anisotropy", "settings": {"functional": "r2SCAN", "self-consistent": false}}, "method": {"name": "magnetocrystalline anisotropy, for the crystal as relaxed in r²SCAN", "program": "dft"}, "notes": ["The remaining notes are on the crystal's structure and ground state.", "r²SCAN can give a metal moments that are too large, or that the real one lacks, and can choose the wrong order."], "caution": "The crystal's structure or ground state is in some doubt; see the notes after the results.", "structure": {"cell": {"a": 3.265, "c": 16.454}, "sites": [["Zr", "1a", 0, 0, 0], ["Zr", "2g", 0, 0, 0.1983], ["Zr", "2g", 0, 0, 0.3961], ["Cu", "2h", 0.5, 0.5, 0.0975], ["Cu", "2h", 0.5, 0.5, 0.2999], ["Zn", "1d", 0.5, 0.5, 0.5]], "relaxed_in": "r²SCAN", "starting_structure": "a calculated one from the Alexandria database"}, "ground_state": {"method": "r²SCAN", "program": "dft", "energy_above_hull_meV_per_atom": 44, "magnetic_order": "ferromagnetic", "kind_of_order_is_decided_in_this_method": false}, "notes_on_the_results": {"notes": ["The anisotropy is not settled, since the spins' response to spin–orbit coupling could not be solved.", "The remaining notes are on the crystal's structure and ground state.", "The magnetic order is undecided, since the lowest states are too close to rank with confidence."]}, "run_times": {"this_calculation": ["r²SCAN single point with force-theorem magnetic anisotropy, stopped by an error (10 atoms, 288 k-points, spin-polarised): 27 s on 16 vCPUs (AMD EPYC)."]}}